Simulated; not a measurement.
{"formula": "CsRbHgF6", "space_group": "P3m1", "property": "refractive index and optical absorption", "method": {"name": "r²SCAN by independent particles, moved to HSE06's gap, without excitons, local fields, phonons or spin–orbit coupling", "program": "dft", "known_error": "We have no test on magnets, and in our tests on 54 other crystals with direct gaps over 1.2 eV, it missed the refractive index measured below the gap by 3% on average."}, "notes": ["Spin–orbit coupling, which is left out, narrows the band gap by an estimated 0.06 eV, and may move the onsets by as much.", "The onsets share the error of HSE06's gap. We have no test on such magnets, and in our tests on 44 magnetic insulators of 3d metals HSE06 missed the measured gap by 0.7 eV on average.", "The remaining notes are on the crystal's structure and ground state.", "The gap of a halide in r²SCAN is typically 25 to 35% too narrow, by our tests.", "r²SCAN can choose the wrong magnetic order, or give one to a crystal that really has none."], "caution": "Some of these results are doubtful; see the notes after them.", "structure": {"cell": {"a": 6.241, "c": 4.905}, "sites": [["Cs", "1a", 0, 0, 0], ["Rb", "1b", "1/3", "2/3", 0.4285], ["Hg", "1c", "2/3", "1/3", 0.7125], ["F", "3d", 0.5017, 0.4983, 0.9326], ["F", "3d", 0.828, 0.172, 0.4818]], "relaxed_in": "r²SCAN", "starting_structure": "a calculated one from the Alexandria database"}, "values": {"refractive_index_at_long_wavelengths": 1.78, "electronic_permittivity": 3.17, "refractive_index_at_589_nm": 1.9, "refractive_index_at_589_nm_by_polarisation": {"across c": 1.94, "along c": 1.82}, "birefringence_at_long_wavelengths": 0.085, "birefringence_at_589_nm": 0.136, "abbe_number": null, "onset_of_direct_absorption_at_1_per_μm_eV": 2.59, "onset_above_band_gap_eV": 0.04, "onset_of_direct_absorption_at_10_per_μm_eV": 3.47, "direct_absorption_at_589_nm_per_μm": 0, "efficiency_of_an_ideal_solar_cell_0.5_μm_thick_by_direct_absorption_percent": 5.9}, "ground_state": {"method": "r²SCAN", "program": "dft", "energy_above_hull_meV_per_atom": 2, "magnetic_order": "antiferromagnetic"}, "notes_on_the_results": {"notes": ["Every transition is moved up by 1.33 eV, which makes the least direct gap 2.59 eV, as in HSE06. The band gap in HSE06 is 2.55 eV, and without phonons nothing is absorbed between the two.", "The transition across r²SCAN's least direct gap is forbidden or nearly so: its Kane energy 2|p|²/m is under 0.01 eV. The first transition at that point whose mean Kane energy is 1 eV or more lies 2.07 eV higher.", "Some polarisation reaches 1 per μm at 2.59 eV, but from 2.84 to 3.38 eV none does, and only at 3.43 eV do they all. By axis, it is first reached at 2.59 eV across c and 3.39 eV along c. In between, the strongest absorption falls back to 0.00 per μm, at 2.98 eV.", "Up to 10 eV, the mean ε₂, smoothed by 0.1 eV, has peaks of 0.58 at 2.7 eV, 4.4 at 3.9 eV, 9.5 at 4.9 eV and 1.6 at 9.5 eV.", "The mean index rises by 0.1935 from 656 to 486 nm, for an Abbe number of 4.6, which doesn't count, since the crystal absorbs at or near those wavelengths.", "Sunlight (AM1.5G) offers 5.6 mA/cm² above the band gap of 2.55 eV, of which a film 500 nm thick on a mirror, with no reflection at its front, absorbs 2.9. With only the radiative loss of a perfect absorber with that gap, a film's efficiency would be 5.9%. That is as uncertain as the absorption near the edge.", "The shift exceeds the gap that it corrects, so the strength of the absorption near the edge is uncertain. Where that absorption is strong, the index is uncertain too, even at long wavelengths. In a magnet one shift for all transitions is crude, and those within an ion's own shell, which colour many such crystals, are missing. If p, d or f levels of Hg form a band edge, spin–orbit coupling mixes them, which can brighten a weak or forbidden transition, though not one that parity forbids, and can shrink the spread between polarisations.", "The order of its spins splits polarisations that the given structure makes alike, so the spread of the onsets is unsure, and the birefringence may owe something to that order.", "A weaker band lies below the main absorption, and the onset at 1 per μm may be either's."]}, "run_times": {"this_property": ["HSE06 single point with band energies (18 atoms, 30 k-points, bands at 6 k-points, spin-polarised): 2.9 min on 16 vCPUs (Intel Xeon).", "r²SCAN single point with independent-particle optics (18 atoms, 144 k-points, 146 bands, k·p interpolation between the k-points, spin-polarised): 2.9 min on 16 vCPUs (Intel Xeon).", "r²SCAN single point with independent-particle optics (18 atoms, 144 k-points, 1 k-point for the optics, 25 empty bands, spin-polarised): 1.9 min on 16 vCPUs (Intel Xeon).", "Together these used 2.0 vCPU-hours."]}}